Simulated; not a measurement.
{"material": "Pt on GaSb(001)", "family": "semiconductors under one contact", "design": {"semiconductor": "GaSb", "face": "(001)", "contact": "Pt"}, "name": "Pt on GaSb(001)", "semiconductor": "GaSb", "semiconductor_face": "(001)", "contact": "Pt", "contact_structure": "fcc", "contact_space_group": "Fm-3m", "spin": "none, so any magnetic order is left out", "terminating_element": null, "segregated_element": null, "method": "Periodic cells of alternating semiconductor and contact, each with two interfaces and its own orientation of the contact, which takes the strain. The learned potential PET-MAD chose each cell's endings and arrangement. Our DFT code then relaxed all but the semiconductor's middle in r²SCAN (PAW, 480 eV). A barrier joins r²SCAN's Fermi level to the bulk's HSE06 band edges through the electrostatic potential in that middle, with spin–orbit coupling in the valence edge. It and the interface energy are means of the cell's two interfaces. The interface energy is against the bulk semiconductor and the strained contact, whose strain energy is the learned potential's, at the chemical potentials given, which are in the middle of any range that is left free, and against the pure element for any added atoms. That with no reservoir has each cell at the potentials that favour it least, of those that the two crystals allow. A relaxation has settled once its forces are under 0.12 eV/Å and the next step promises under 0.03 eV, or once they are under 0.35 eV/Å and two steps have gained under 0.03 eV.", "check_against_measurements": {"summary": "The calculated electron barriers were compared with 84 published values, for cleanly laid metals and a few silicides on 16 semiconductors, and their difference between two semiconductors under one contact was 0.42 eV off (root mean square), or 0.38 eV without two partly finished cases. Diamond, SiC, GaN and ZnO were then set aside, as their barriers had been 0.6 to 1.2 eV off in separate checks of changing the contact, and on the other eleven it was 0.30 eV off, against 0.58 eV for predicting none, with barriers that were 0.16 eV too low on average, and nearly 0.4 eV on ZnS, ZnTe and CdTe. The difference between two contacts on one III–V crystal was worse than predicting none, and so was that between two nitrides or other such compounds on Si or Ge. On Ge, counting a later comparison, six of the seven contacts that were calculated under 0.35 eV measure 0.49 to 0.60. The ordered alloys, InAs, GaSb, AlSb, AlP, BP, BAs, BeTe, CdSe, the polar faces of CdS, compound contacts on any of these but Si and Ge, hole barriers, interface energies and the effect of changing the face are unchecked.", "properties": {"electron barrier": {"bar": "missed, with an error in a change of 0.42 eV, against a bar of 0.40 and 1.50 for predicting no change, once two partly finished cases are counted", "least_change_taken_as_resolved": "0.45 eV"}}, "failed": {"a barrier's change between two contacts on one III–V crystal": "an error in a change of 0.22 eV, against a bar of 0.40 and 0.17 for predicting no change", "a barrier's change between two nitrides or other such compounds on Si or Ge": "an error in a change of 0.36 eV, against a bar of 0.40 and 0.26 for predicting no change"}}, "notes": ["every interface is clean and at 0 K; the search lets the outer 3 to 4 Å of each crystal mix, which for a reactive metal can take up most or all of the contact, as that may be only 11 Å thick", "the search is short and can miss the lowest arrangement, and the barriers have no image lowering or band bending", "the k-mesh is shifted to leave out the zone's centre, so states at a band's very edge aren't sampled; a negative barrier means that the Fermi level lies in the band, and its size is rough", "VASP supplied the band edges' small steps from the k-mesh to the true extrema, and the spin–orbit shift"], "caution": "Some of these results are doubtful; see the notes after them.", "electron_barrier_eV": 0.45, "hole_barrier_eV": 0.09, "hse06_band_gap_eV": 0.54, "interface_energy_J_per_m2": -1.38, "interface_energy_with_no_reservoir_J_per_m2": -1.25, "values_are": "means over the cells", "cells_without_a_result": 0, "barrier_standard_error_eV": 0.1, "barrier_standard_error_is": "from the 0.14 eV by which such a contact's cells usually scatter", "chemical_potentials_against_the_elements_eV": {"Ga": -0.23, "Sb": -0.23, "Pt": 0.0}, "cells": [{"contact_face": "(100)", "contact_strains_percent": [-1.6, -1.6], "area_angstrom2": 37.6, "formula": "Ga19Pt36Sb16", "electron_barrier_eV": 0.39, "hole_barrier_eV": 0.15, "interface_energy_J_per_m2": -1.51, "rough_electron_barriers_at_the_semiconductors_upper_and_lower_faces_from_the_field_in_its_middle_eV": [0.26, 0.51], "k_mesh": [4, 4, 1], "largest_force_eV_per_angstrom": 0.075, "relaxation_settled": true, "thickest_mixed_layer_angstrom": 5.1, "contact_atoms": 36, "contact_atoms_over_3.6_angstrom_from_the_semiconductors": 15, "structure_from_the_learned_potential": {"lattice_angstrom": [[4.336, 4.336, 0.0], [-4.336, 4.336, 0.0], [0.253, -1.017, 38.99]], "species": ["Pt", "Pt", "Pt", "Pt", "Pt", "Ga", "Ga", "Pt", "Pt", "Pt", "Pt", "Pt", "Sb", "Sb", "Pt", "Ga", "Ga", "Sb", "Sb", "Ga", "Ga", "Sb", "Sb", "Ga", "Ga", "Sb", "Sb", "Ga", "Ga", "Sb", "Sb", "Ga", "Ga", "Sb", "Sb", "Ga", "Ga", "Sb", "Sb", "Pt", "Ga", "Pt", "Ga", "Sb", "Pt", "Sb", "Pt", "Pt", "Ga", "Ga", "Ga", "Pt", "Pt", "Pt", "Pt", "Pt", "Pt", "Pt", "Pt", "Pt", "Pt", "Pt", "Pt", "Pt", "Pt", "Pt", "Pt", "Pt", "Pt", "Pt", "Pt"], "cartesian_positions_angstrom": [[1.514, 1.978, -14.705], [0.614, 8.046, -14.618], [-0.205, 5.456, -14.624], [2.422, 4.609, -14.599], [-1.062, 2.864, -14.57], [-2.044, 4.588, -12.926], [0.766, 3.737, -12.854], [1.577, 6.321, -12.587], [-1.254, 7.105, -12.559], [-0.033, 1.308, -12.376], [-0.27, 5.058, -10.924], [0.474, 7.871, -10.616], [-1.443, 2.619, -10.343], [-2.626, 6.006, -10.291], [2.267, 4.327, -10.195], [0.452, 4.446, -8.532], [4.013, 4.281, -8.399], [0.006, 2.212, -6.953], [-0.003, 6.488, -6.866], [-2.168, 2.168, -5.366], [2.168, 2.168, -5.366], [-2.168, 4.336, -3.833], [2.168, 4.336, -3.833], [0.0, 0.0, -2.3], [0.0, 4.336, -2.3], [0.0, 2.168, -0.766], [0.0, 6.504, -0.766], [-2.168, 2.168, 0.766], [2.168, 2.168, 0.766], [-2.168, 4.336, 2.3], [2.168, 4.336, 2.3], [0.0, 0.0, 3.833], [0.0, 4.336, 3.833], [0.0, 2.168, 5.366], [0.0, 6.504, 5.366], [-2.181, 2.246, 6.816], [2.186, 2.162, 6.98], [2.234, 4.502, 8.534], [-2.294, 3.739, 9.006], [-2.093, 6.287, 9.45], [-0.193, 1.407, 10.098], [0.105, 4.006, 10.109], [0.342, 6.45, 10.525], [2.198, 3.213, 11.861], [-0.873, 1.057, 12.498], [-1.106, 3.72, 12.502], [0.749, 7.013, 12.924], [0.837, 2.722, 14.08], [-1.058, 6.008, 14.408], [1.761, 5.261, 14.444], [-4.083, 4.537, 14.518], [0.909, 7.033, 16.056], [2.64, 3.57, 16.141], [0.01, 4.426, 16.163], [-0.852, 1.866, 16.171], [-2.553, 5.304, 16.266], [-0.812, 6.166, 18.255], [-1.724, 3.571, 18.237], [1.771, 5.317, 18.234], [0.892, 2.711, 18.26], [0.007, 0.085, 18.242], [-2.58, 5.298, 20.272], [0.893, 7.029, 20.28], [0.03, 4.435, 20.27], [-0.845, 1.835, 20.271], [2.633, 3.567, 20.275], [0.05, 0.096, 22.307], [-0.85, 6.178, 22.3], [-1.697, 3.544, 22.298], [1.78, 5.296, 22.313], [0.879, 2.722, 22.296]]}, "structure_relaxed_in_r2scan": {"lattice_angstrom": [[4.336, 4.336, 0.0], [-4.336, 4.336, 0.0], [0.23, -1.054, 38.979]], "species": ["Pt", "Pt", "Pt", "Pt", "Pt", "Ga", "Ga", "Pt", "Pt", "Pt", "Pt", "Pt", "Sb", "Sb", "Pt", "Ga", "Ga", "Sb", "Sb", "Ga", "Ga", "Sb", "Sb", "Ga", "Ga", "Sb", "Sb", "Ga", "Ga", "Sb", "Sb", "Ga", "Ga", "Sb", "Sb", "Ga", "Ga", "Sb", "Sb", "Pt", "Ga", "Pt", "Ga", "Sb", "Pt", "Sb", "Pt", "Pt", "Ga", "Ga", "Ga", "Pt", "Pt", "Pt", "Pt", "Pt", "Pt", "Pt", "Pt", "Pt", "Pt", "Pt", "Pt", "Pt", "Pt", "Pt", "Pt", "Pt", "Pt", "Pt", "Pt"], "cartesian_positions_angstrom": [[1.519, 2.013, -14.725], [0.637, 8.089, -14.625], [-0.19, 5.485, -14.626], [2.446, 4.637, -14.618], [-1.047, 2.905, -14.59], [-2.032, 4.628, -12.932], [0.793, 3.78, -12.865], [1.591, 6.363, -12.62], [-1.223, 7.142, -12.589], [-0.009, 1.384, -12.373], [-0.251, 5.103, -10.927], [0.454, 7.89, -10.65], [-1.459, 2.564, -10.311], [-2.638, 5.973, -10.226], [2.239, 4.272, -10.147], [0.429, 4.406, -8.504], [4.013, 4.245, -8.384], [0.004, 2.178, -6.958], [-0.006, 6.464, -6.852], [-2.168, 2.168, -5.366], [2.168, 2.168, -5.366], [-2.168, 4.336, -3.833], [2.168, 4.336, -3.833], [0.0, 0.0, -2.3], [0.0, 4.336, -2.3], [0.0, 2.168, -0.766], [0.0, 6.504, -0.766], [-2.168, 2.168, 0.766], [2.168, 2.168, 0.766], [-2.168, 4.336, 2.3], [2.168, 4.336, 2.3], [0.0, 0.0, 3.833], [0.0, 4.336, 3.833], [0.0, 2.168, 5.366], [0.0, 6.504, 5.366], [-2.176, 2.24, 6.801], [2.179, 2.185, 6.942], [2.239, 4.48, 8.498], [-2.29, 3.732, 8.997], [-2.157, 6.273, 9.411], [-0.247, 1.418, 10.093], [0.123, 4.038, 10.085], [0.402, 6.433, 10.565], [2.153, 3.194, 11.858], [-0.9, 1.034, 12.491], [-1.066, 3.716, 12.481], [0.745, 7.071, 12.948], [0.821, 2.746, 14.131], [-1.036, 6.032, 14.428], [1.772, 5.276, 14.465], [-4.114, 4.579, 14.543], [0.916, 7.063, 16.052], [2.647, 3.594, 16.189], [0.024, 4.455, 16.201], [-0.85, 1.883, 16.214], [-2.543, 5.324, 16.274], [-0.818, 6.184, 18.282], [-1.718, 3.587, 18.256], [1.771, 5.348, 18.243], [0.901, 2.734, 18.288], [0.027, 0.088, 18.264], [-2.581, 5.305, 20.276], [0.896, 7.039, 20.295], [0.032, 4.449, 20.274], [-0.846, 1.848, 20.259], [2.632, 3.581, 20.281], [0.012, 0.11, 22.29], [-0.829, 6.168, 22.293], [-1.71, 3.558, 22.284], [1.775, 5.304, 22.306], [0.888, 2.717, 22.269]]}}, {"contact_face": "(100)", "contact_strains_percent": [3.8, 3.8], "area_angstrom2": 75.2, "formula": "Ga37Pt63Sb33", "electron_barrier_eV": 0.51, "hole_barrier_eV": 0.03, "interface_energy_J_per_m2": -1.25, "k_mesh": [4, 4, 1], "largest_force_eV_per_angstrom": 0.063, "relaxation_settled": true, "thickest_mixed_layer_angstrom": 4.7, "contact_atoms": 63, "contact_atoms_over_3.6_angstrom_from_the_semiconductors": 20, "structure_from_the_learned_potential": {"lattice_angstrom": [[8.672, 0.0, 0.0], [0.0, 8.672, 0.0], [-3.146, -3.663, 37.89]], "species": ["Pt", "Pt", "Pt", "Pt", "Pt", "Pt", "Pt", "Pt", "Pt", "Ga", "Ga", "Ga", "Ga", "Ga", "Pt", "Pt", "Pt", "Pt", "Pt", "Pt", "Sb", "Sb", "Pt", "Pt", "Sb", "Sb", "Ga", "Ga", "Ga", "Ga", "Sb", "Sb", "Sb", "Sb", "Ga", "Ga", "Ga", "Ga", "Sb", "Sb", "Sb", "Sb", "Ga", "Ga", "Ga", "Ga", "Sb", "Sb", "Sb", "Sb", "Ga", "Ga", "Ga", "Ga", "Sb", "Sb", "Sb", "Sb", "Ga", "Ga", "Ga", "Ga", "Sb", "Sb", "Sb", "Sb", "Ga", "Ga", "Ga", "Ga", "Sb", "Sb", "Sb", "Sb", "Ga", "Ga", "Pt", "Sb", "Pt", "Sb", "Sb", "Sb", "Pt", "Sb", "Pt", "Pt", "Ga", "Pt", "Pt", "Pt", "Pt", "Pt", "Ga", "Ga", "Ga", "Ga", "Ga", "Pt", "Pt", "Pt", "Pt", "Pt", "Pt", "Pt", "Pt", "Pt", "Pt", "Pt", "Pt", "Pt", "Pt", "Pt", "Pt", "Pt", "Pt", "Pt", "Pt", "Pt", "Pt", "Pt", "Pt", "Pt", "Pt", "Pt", "Pt", "Pt", "Pt", "Pt", "Pt", "Pt", "Pt", "Pt", "Pt"], "cartesian_positions_angstrom": [[2.723, 3.314, -14.332], [8.35, 0.386, -14.256], [8.364, 3.348, -14.321], [5.54, 3.408, -14.301], [5.632, 6.225, -14.226], [2.722, 0.388, -14.195], [5.555, 0.355, -14.139], [2.636, 6.258, -14.176], [8.412, 6.224, -14.032], [1.343, 4.652, -12.791], [4.147, 2.072, -12.696], [1.124, 7.78, -12.577], [4.19, 7.441, -12.548], [6.926, 4.757, -12.54], [1.189, 1.892, -12.502], [6.896, 1.986, -12.371], [4.175, 4.885, -12.152], [4.802, 0.485, -10.864], [8.384, 0.284, -10.843], [0.259, 3.82, -10.762], [2.492, 2.039, -10.254], [2.444, 5.401, -10.174], [2.242, 8.058, -10.141], [6.315, 4.722, -10.102], [6.528, 7.314, -10.044], [6.637, 2.123, -9.764], [4.413, 4.371, -8.534], [8.304, 4.492, -8.473], [0.445, 8.61, -8.49], [4.104, 8.508, -8.483], [4.342, 6.448, -6.846], [4.311, 2.125, -6.956], [-0.0, 6.552, -6.873], [0.01, 2.192, -6.958], [6.504, 2.168, -5.366], [6.504, 6.504, -5.366], [2.168, 2.168, -5.366], [2.168, 6.504, -5.366], [6.504, 4.336, -3.833], [6.504, 8.672, -3.833], [2.168, 4.336, -3.833], [2.168, 8.672, -3.833], [0.0, 0.0, -2.3], [0.0, 4.336, -2.3], [4.336, 0.0, -2.3], [4.336, 4.336, -2.3], [0.0, 2.168, -0.766], [0.0, 6.504, -0.766], [4.336, 2.168, -0.766], [4.336, 6.504, -0.766], [2.168, 6.504, 0.766], [2.168, 2.168, 0.766], [6.504, 6.504, 0.766], [6.504, 2.168, 0.766], [2.168, 8.672, 2.3], [2.168, 4.336, 2.3], [6.504, 8.672, 2.3], [6.504, 4.336, 2.3], [4.336, 4.336, 3.833], [4.336, 0.0, 3.833], [0.0, 4.336, 3.833], [0.0, 0.0, 3.833], [4.336, 6.504, 5.366], [4.336, 2.168, 5.366], [0.0, 6.504, 5.366], [0.0, 2.168, 5.366], [6.477, 2.201, 6.888], [6.531, 6.38, 6.865], [2.204, 2.265, 6.93], [2.133, 6.63, 6.95], [6.326, 8.599, 8.256], [2.268, 4.454, 8.441], [6.472, 4.287, 8.526], [2.08, 0.194, 8.72], [0.089, 3.602, 9.875], [8.328, 8.554, 9.885], [4.37, 4.818, 10.02], [4.253, 7.499, 10.188], [1.09, 1.602, 11.084], [6.358, 1.52, 11.535], [0.43, 5.83, 11.585], [3.261, 3.045, 11.626], [2.996, 6.014, 12.17], [5.805, 5.168, 12.271], [8.024, 8.183, 12.298], [8.074, 3.452, 12.485], [2.166, 8.469, 12.517], [4.77, 8.323, 12.722], [0.979, 1.419, 13.984], [3.945, 3.966, 13.998], [0.987, 6.726, 14.063], [6.801, 1.239, 14.123], [6.933, 7.073, 14.338], [1.086, 4.031, 14.368], [3.793, 1.332, 14.374], [3.693, 6.735, 14.512], [6.713, 3.814, 14.578], [5.257, 8.315, 15.816], [2.362, 8.404, 15.945], [5.345, 5.475, 15.96], [8.149, 5.414, 15.992], [2.399, 2.596, 16.07], [8.25, 8.351, 16.067], [2.363, 5.411, 16.123], [5.254, 2.516, 16.106], [8.235, 2.512, 16.157], [3.857, 6.938, 17.904], [3.856, 4.005, 17.962], [3.833, 1.067, 17.988], [0.938, 6.901, 17.981], [0.917, 3.991, 18.042], [0.989, 1.11, 18.049], [6.722, 6.907, 17.936], [6.75, 4.015, 17.993], [6.711, 1.054, 17.967], [2.419, 5.445, 19.796], [2.415, 2.579, 19.882], [2.403, 8.321, 19.845], [8.163, 5.442, 19.868], [8.159, 2.558, 19.905], [8.171, 8.324, 19.855], [5.286, 5.446, 19.828], [5.299, 2.562, 19.813], [5.292, 8.307, 19.831], [0.978, 4.02, 21.753], [0.956, 1.129, 21.707], [0.986, 6.845, 21.677], [6.704, 3.983, 21.757], [6.713, 1.109, 21.714], [6.73, 6.864, 21.722], [3.859, 3.989, 21.741], [3.88, 1.131, 21.666], [3.809, 6.863, 21.696]]}, "structure_relaxed_in_r2scan": {"lattice_angstrom": [[8.672, 0.0, 0.0], [0.0, 8.672, 0.0], [-3.189, -3.653, 37.843]], "species": ["Pt", "Pt", "Pt", "Pt", "Pt", "Pt", "Pt", "Pt", "Pt", "Ga", "Ga", "Ga", "Ga", "Ga", "Pt", "Pt", "Pt", "Pt", "Pt", "Pt", "Sb", "Sb", "Pt", "Pt", "Sb", "Sb", "Ga", "Ga", "Ga", "Ga", "Sb", "Sb", "Sb", "Sb", "Ga", "Ga", "Ga", "Ga", "Sb", "Sb", "Sb", "Sb", "Ga", "Ga", "Ga", "Ga", "Sb", "Sb", "Sb", "Sb", "Ga", "Ga", "Ga", "Ga", "Sb", "Sb", "Sb", "Sb", "Ga", "Ga", "Ga", "Ga", "Sb", "Sb", "Sb", "Sb", "Ga", "Ga", "Ga", "Ga", "Sb", "Sb", "Sb", "Sb", "Ga", "Ga", "Pt", "Sb", "Pt", "Sb", "Sb", "Sb", "Pt", "Sb", "Pt", "Pt", "Ga", "Pt", "Pt", "Pt", "Pt", "Pt", "Ga", "Ga", "Ga", "Ga", "Ga", "Pt", "Pt", "Pt", "Pt", "Pt", "Pt", "Pt", "Pt", "Pt", "Pt", "Pt", "Pt", "Pt", "Pt", "Pt", "Pt", "Pt", "Pt", "Pt", "Pt", "Pt", "Pt", "Pt", "Pt", "Pt", "Pt", "Pt", "Pt", "Pt", "Pt", "Pt", "Pt", "Pt", "Pt", "Pt", "Pt"], "cartesian_positions_angstrom": [[2.754, 3.325, -14.334], [8.355, 0.364, -14.255], [8.383, 3.384, -14.322], [5.572, 3.454, -14.328], [5.684, 6.246, -14.24], [2.764, 0.407, -14.206], [5.592, 0.345, -14.169], [2.627, 6.293, -14.204], [8.435, 6.238, -13.975], [1.38, 4.653, -12.782], [4.194, 2.079, -12.732], [1.17, 7.796, -12.556], [4.223, 7.457, -12.569], [6.936, 4.752, -12.533], [1.189, 1.884, -12.538], [6.894, 1.985, -12.393], [4.174, 4.921, -12.208], [4.766, 0.514, -10.87], [8.373, 0.3, -10.86], [0.214, 3.758, -10.794], [2.473, 1.988, -10.264], [2.422, 5.397, -10.196], [2.227, 8.031, -10.126], [6.299, 4.766, -10.096], [6.502, 7.36, -10.038], [6.625, 2.162, -9.789], [4.411, 4.347, -8.545], [8.285, 4.466, -8.488], [0.439, 8.629, -8.489], [4.059, 8.523, -8.468], [4.336, 6.436, -6.859], [4.301, 2.125, -6.952], [0.004, 6.539, -6.893], [0.016, 2.187, -6.954], [6.504, 2.168, -5.366], [6.504, 6.504, -5.366], [2.168, 2.168, -5.366], [2.168, 6.504, -5.366], [6.504, 4.336, -3.833], [6.504, 8.672, -3.833], [2.168, 4.336, -3.833], [2.168, 8.672, -3.833], [0.0, 0.0, -2.3], [0.0, 4.336, -2.3], [4.336, 0.0, -2.3], [4.336, 4.336, -2.3], [0.0, 2.168, -0.766], [0.0, 6.504, -0.766], [4.336, 2.168, -0.766], [4.336, 6.504, -0.766], [2.168, 6.504, 0.766], [2.168, 2.168, 0.766], [6.504, 6.504, 0.766], [6.504, 2.168, 0.766], [2.168, 8.672, 2.3], [2.168, 4.336, 2.3], [6.504, 8.672, 2.3], [6.504, 4.336, 2.3], [4.336, 4.336, 3.833], [4.336, 0.0, 3.833], [0.0, 4.336, 3.833], [0.0, 0.0, 3.833], [4.336, 6.504, 5.366], [4.336, 2.168, 5.366], [0.0, 6.504, 5.366], [0.0, 2.168, 5.366], [6.472, 2.207, 6.903], [6.53, 6.383, 6.897], [2.212, 2.178, 6.924], [2.156, 6.454, 6.86], [6.506, 8.617, 8.33], [2.291, 4.35, 8.425], [6.438, 4.288, 8.545], [2.178, -0.09, 8.444], [0.08, 3.626, 9.836], [8.618, 8.761, 9.89], [4.35, 4.855, 10.057], [4.322, 7.548, 10.152], [0.882, 1.84, 11.404], [6.432, 1.563, 11.588], [0.376, 5.891, 11.59], [3.069, 3.263, 11.727], [2.945, 6.097, 12.184], [5.699, 5.274, 12.337], [8.079, 8.255, 12.334], [7.915, 3.657, 12.623], [2.144, 8.544, 12.518], [4.746, 8.4, 12.72], [1.012, 1.351, 14.165], [3.914, 4.02, 14.097], [0.979, 6.725, 14.105], [6.874, 1.296, 14.178], [6.938, 7.152, 14.371], [1.0, 4.023, 14.49], [3.711, 1.384, 14.396], [3.646, 6.784, 14.537], [6.608, 3.87, 14.712], [5.208, 8.372, 15.77], [2.339, 8.391, 16.077], [5.272, 5.56, 16.053], [8.084, 5.485, 16.01], [2.381, 2.631, 16.175], [8.236, 8.378, 16.138], [2.331, 5.446, 16.175], [5.215, 2.467, 16.158], [8.218, 2.553, 16.231], [3.832, 6.961, 17.976], [3.843, 4.039, 17.984], [3.824, 1.06, 18.05], [0.91, 6.912, 18.037], [0.88, 4.044, 18.065], [0.95, 1.128, 18.108], [6.693, 6.946, 17.973], [6.716, 4.053, 17.995], [6.689, 1.044, 17.992], [2.401, 5.464, 19.809], [2.401, 2.607, 19.848], [2.373, 8.343, 19.881], [8.135, 5.469, 19.879], [8.126, 2.584, 19.892], [8.145, 8.336, 19.897], [5.273, 5.46, 19.825], [5.297, 2.574, 19.79], [5.282, 8.315, 19.869], [0.969, 4.018, 21.706], [0.939, 1.19, 21.681], [0.982, 6.858, 21.663], [6.666, 4.003, 21.715], [6.693, 1.138, 21.704], [6.689, 6.867, 21.737], [3.842, 3.99, 21.679], [3.871, 1.172, 21.628], [3.809, 6.868, 21.687]]}}], "notes_on_the_results": {"notes": ["in all of its cells the two crystals have mixed, so the interface isn't abrupt: the barrier there is that of the mixed layer found, and not of the contact's own crystal and face, and the interface energy includes the heat of that reaction, as far as this thin cell and short search let it go", "the search could add or remove atoms at the chemical potentials given, as if from a reservoir, and the interface energy includes what that gained; had the two crystals been their only source, with pure elements left over, the same cells would give −1.25 J/m², or less if those elements reacted in turn", "the calculated gap is 0.2 to 0.4 eV narrower than the measured one"]}, "run_times": ["structure search with the learned potential PET-MAD, 2 runs (71 to 133 atoms): 378 to 521 s each on 16 vCPUs (AMD EPYC, Intel Xeon).", "r²SCAN relaxation in our DFT code, 2 runs (71 to 133 atoms): 75 to 291 s each on 16 vCPUs (AMD EPYC, Intel Xeon).", "r²SCAN single point in our DFT code (71 atoms): 274 s on 16 vCPUs (Intel Xeon).", "r²SCAN single point in our DFT code (133 atoms): 227 s on 60 vCPUs (AMD EPYC)."]}